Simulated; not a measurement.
{"material": "P6/mmm SrAg₅(0001) on Fm-3m Ag(111)", "family": "joints between two conductors", "design": {"substrate": "Ag", "film": "SrAg5", "fit": 1}, "method": "One abrupt interface between two stoichiometric slabs in vacuum, at 0 K, with the film strained to the substrate. Indices are on the axes of each space group's standard setting. Each crystal was relaxed beforehand in r²SCAN+rVV10 in VASP. The learned potential PET-MAD ranked its faces and endings, and with D3 chose the arrangement, and but for magnetic metals and some other magnets set the film's thinning and inner displacements and each slab's far face, which DFT holds as they are. r²SCAN+rVV10 in our DFT code (PAW, 480 eV, dipole correction) relaxed up to 6 Å on each side of the interface, and the same atoms of each slab alone, for up to three pairs of endings. The values are those of the pair with the highest work of separation less the cost of its two cuts, which is the potential's less what the bare slabs gain in DFT.", "check_against_measurements": {"summary": "The works were compared with published values for 30 pairs. The 6 pairs of solid elements, whose values rest on estimated surface energies, were 0.27 J/m² off (root mean square), but the 24 of a metal on a carbide, nitride or boride, mostly measured as liquid drops and then raised by 28% (the median by which the solid metals' calculated surface energies exceed their liquids' measured surface tensions), were 1.3 J/m² too high on average, and their differences hardly beat predicting none (1.15 against 1.26 J/m²). The work functions of 41 faces, nearly all of elements, were 0.31 eV off, and 0.11 eV too low on average. Works between other compounds, and the distance, are unchecked. About a fifth of the library was added after this comparison: most of its magnets, ordered alloys and semimetals, every crystal of over 24 atoms, and those with Pr, Nd or a noble gas.", "properties": {"work of separation": {"bar": "missed, with an error in a change of 1.18 J/m², against a bar of 0.45 and 1.44 for predicting no change", "least_change_taken_as_resolved": "1.45 J/m²"}, "contact potential": {"bar": "missed, with an error in a change of 0.41 eV, against a bar of 0.30 and 0.82 for predicting no change", "least_change_taken_as_resolved": "0.45 eV"}}}, "warnings": ["Nothing tests how far the two crystals would react in time, or whether this interface could be grown. Other faces, endings or oxygen contents can give very different values."], "substrate": {"formula": "Ag", "space_group": "Fm-3m", "lattice_lengths_A": [4.083, 4.083, 4.083], "face": "(111)", "cells_in_the_ending": 1, "outer_planes_before_relaxing": "Ag, Ag at 2.4 Å", "bare_work_function_eV": 4.46}, "film": {"formula": "SrAg5", "space_group": "P6/mmm", "lattice_lengths_A": [5.697, 5.697, 4.548], "face": "(0001)", "cells_in_the_ending": 1, "outer_planes_before_relaxing": "Ag₃, SrAg₂ at 2.3 Å", "on_the_relaxed_bare_face": "each element's outermost atom lies at a depth of 0.0 Å for Ag and 2.1 Å for Sr", "note": "The lattice lengths are the unstrained crystal's, and the bare levels the strained film's.", "bare_work_function_eV": 4.15}, "fit": "1 cell of SrAg₅(0001) on 4 of Ag(111), with [2-1-10] along [10-1], in 28.9 Å² and 38 atoms; the film is strained by +1.4% and +1.4% in the plane and −1.0% along its normal", "values": {"work_of_separation_J_per_m2": 2.08, "shortest_distance_across_A": 2.83, "contact_potential_eV": -0.32}, "standard_errors": {}, "definitions": {"work_of_separation_J_per_m2": "The energy to part the interface into two relaxed slabs, with the film still strained.", "shortest_distance_across_A": "The shortest distance between an atom of the substrate and one of the film.", "contact_potential_eV": "The film's work function less the substrate's, on the bare faces that join."}, "search": ["the learned potential PET-MAD, with D3's dispersion, relaxed 32 placings of 2 pairs of endings, and has a work of separation of 2.18 J/m² for this one", "SrAg₅ ends, before relaxing and in one cell of its face, in Ag₃, SrAg₂ at 2.3 Å"], "other_endings": ["in the same DFT with SrAg₅ ending in SrAg₂, Ag₃ at 2.3 Å, which ranks 0.09 J/m² behind: contact potential −0.82 eV and work of separation 1.98 J/m², with a bare work function of 3.65 eV for SrAg₅ and Ag–Ag nearest across (its joined cell's furthest atom, of Sr, moved 0.37 Å)"], "bonding": "shortest distance across 2.83 Å (Ag–Ag, the film's atom first); contacts within 1.17 times their covalent radii and 0.7 Å of both atoms' shortest: Ag–Ag 31.2 per nm² at 2.83–2.86 Å", "structure": {"cell_A": [[5.774, 0.0, 0.0], [-2.887, 5.0, 0.0], [0.0, 0.0, 36.0]], "symbols": "Ag Ag Ag Ag Ag Ag Ag Ag Ag Ag Ag Ag Ag Ag Ag Ag Ag Ag Ag Ag Sr Ag Ag Ag Ag Ag Sr Ag Ag Ag Ag Ag Sr Ag Ag Ag Ag Ag", "substrate_atoms": 20, "positions_from_the_learned_potential_A": [[0.0, 1.67, 6.51], [2.89, 5.0, 8.87], [1.44, 0.83, 11.22], [-0.0, 1.67, 13.57], [2.88, 4.98, 15.94], [-1.44, 4.17, 6.51], [4.33, 2.5, 8.87], [0.0, 3.33, 11.22], [-1.45, 4.17, 13.57], [4.3, 2.51, 15.95], [2.89, 1.67, 6.51], [0.0, 5.0, 8.87], [4.33, 0.83, 11.22], [2.89, 1.67, 13.56], [2.88, 0.0, 15.9], [1.44, 4.17, 6.51], [1.44, 2.5, 8.87], [2.89, 3.33, 11.22], [1.44, 4.16, 13.57], [1.46, 2.51, 15.94], [2.9, 3.33, 29.25], [0.01, 1.67, 29.49], [2.9, 0.0, 29.49], [0.01, 3.33, 27.22], [1.45, 0.83, 27.21], [4.34, 0.83, 27.21], [2.9, 3.33, 24.95], [0.01, 1.66, 24.95], [0.01, 5.0, 24.95], [0.01, 3.33, 22.7], [1.45, 0.83, 22.71], [4.34, 0.83, 22.71], [2.9, 3.33, 20.2], [0.01, 1.66, 20.47], [2.89, 0.0, 20.47], [0.01, 3.33, 18.22], [1.45, 0.83, 18.22], [4.33, 0.83, 18.22]], "relaxed_positions_A": [[0.0, 1.67, 6.51], [2.89, 5.0, 8.87], [1.44, 0.83, 11.22], [-0.0, 1.67, 13.57], [2.88, 4.98, 15.94], [-1.44, 4.17, 6.51], [4.33, 2.5, 8.87], [0.0, 3.33, 11.22], [-1.45, 4.17, 13.57], [4.3, 2.51, 15.95], [2.89, 1.67, 6.51], [0.0, 5.0, 8.87], [4.33, 0.83, 11.22], [2.89, 1.67, 13.56], [2.88, 0.0, 15.9], [1.44, 4.17, 6.51], [1.44, 2.5, 8.87], [2.89, 3.33, 11.22], [1.44, 4.16, 13.57], [1.46, 2.51, 15.94], [2.9, 3.33, 29.25], [0.01, 1.67, 29.49], [2.9, 0.0, 29.49], [0.01, 3.33, 27.22], [1.45, 0.83, 27.21], [4.34, 0.83, 27.21], [2.9, 3.33, 24.95], [0.01, 1.66, 24.95], [0.01, 5.0, 24.95], [0.01, 3.33, 22.7], [1.45, 0.83, 22.71], [4.34, 0.83, 22.71], [2.9, 3.33, 20.2], [0.01, 1.66, 20.47], [2.89, 0.0, 20.47], [0.01, 3.33, 18.22], [1.45, 0.83, 18.22], [4.33, 0.83, 18.22]], "largest_force_eV_per_A": 0.059}, "run_times": ["structure search with the learned potential PET-MAD and D3 (38 atoms): 153 s on 16 vCPUs (Intel Xeon).", "r²SCAN+rVV10 relaxation of a slab in our DFT code, 5 runs (18 to 38 atoms): 22 to 53 s each on 16 vCPUs (AMD EPYC, Intel Xeon).", "r²SCAN+rVV10 single point of a slab in our DFT code, 5 runs (18 to 38 atoms): 16 to 61 s each on 16 vCPUs (AMD EPYC, Intel Xeon)."]}